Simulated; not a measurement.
{"reaction": "ZnCl(NEtMe) → ZnCl(NHMe) + C2H4", "what": "Loss of an alkene from NEtMe in chloro(ethylmethylamido)zinc, in the gas", "ligands": {"NEtMe": "ethylmethylamido", "NHMe": "methylamido"}, "about": "Each species is calculated as one uncharged molecule in vacuum, in its lowest form found, whatever its form in a real solid, liquid or vapour. Molecules are chosen to fill series, and some have never been made.", "series": ["Loss of an alkene from X in ZnClX, in the gas", "Loss of an alkene from NEtMe in Zn(NEtMe)Z, in the gas"], "method": {"program": "The DFT code, in Gaussian basis sets, with all electrons and scalar relativity (X2C).", "structures": "Shapes, conformers and spins were searched with the learned potential OrbMol-v2. The lowest few of each spin were then relaxed in PBE0-D3(BJ), which also gave the harmonic vibrations. That used x2c-TZVPPall on C and H, and the energies' basis on other atoms.", "energies": "Single points on those structures, each with a search for lower electronic states, in x2c-TZVPPall (quadruple zeta from K on) with added diffuse functions, and with no counterpoise correction. Open shells are unrestricted, and so is a singlet where that lowers it. Each species has the spin that is lowest in ωB97M-V, which is the main method. ωB97M(2) is a double hybrid.", "CCSD(T)": "On restricted Hartree–Fock orbitals, in x2c-TZVPPall, plus MP2's change on going to x2c-QZVPPall with added diffuse functions. Hf to Hg instead have cc-pwCVTZ-PP and cc-pwCVQZ-PP, with core potentials. The valence is correlated, with any shells just under it, and the rest is frozen. It isn't extrapolated to a complete basis.", "thermal_terms": "An ideal gas at 1 bar, of rigid rotors with PBE0-D3(BJ)'s unscaled harmonic vibrations. The entropy of modes under about 100 cm⁻¹ is damped by Grimme's formula. Only one conformer counts, so entropies and free energies of floppy molecules are rough. All the methods share these terms, and the spin–orbit shift.", "charges_and_bond_orders": "Intrinsic charges and spin populations come from the DFT code's own form of intrinsic atomic orbitals, and bond orders are Wiberg–Mayer indices in similar orbitals.", "spin_orbit_coupling": "Only degenerate radicals' first-order lowering is counted, from their PBE0 orbitals, or for a free atom from the DFT code's built-in PBE atom."}, "check_against_measurements": "This kind of step is unchecked, as the check had no such case. On 16 measured enthalpies of reductive elimination (of H2, CH4, SiH4 or a halogen, mostly from groups 13 and 14), ωB97M-V is off by a mean of 11 kJ/mol (3.7%), and passes the marks that were set beforehand.", "check_of_the_search": "Of 139 random reactions that were searched again, with 2.5 times the effort and other random starts, 0 of 263 species and 2 of 32 saddles came out over 4 kJ/mol lower. The largest fall in a barrier was 41 kJ/mol (13%). The reaction enthalpies moved by a mean of 0.1 kJ/mol (0.04%). That leaves out 1 whose repeat hadn't ended.", "products_less_reactants": {"enthalpy_at_298_K_kJ_per_mol": {"ωB97M-V": 82.7, "PBE0-D3(BJ)": 97.2, "r²SCAN-D4": 90.6, "ωB97M(2)": 86.9, "CCSD(T)": 84.5}, "agreement": "The 5 values agree on its sign. They span 14 kJ/mol, or 18% of ωB97M-V's.", "its_parts_kJ_per_mol": {"ωB97M-V electronic energy": 92.3, "spin–orbit shift": 0.0, "PBE0-D3(BJ) zero-point energy": -12.9, "heating to 298 K": 3.3}, "PBE0-D3(BJ)_entropy_at_298_K_J_per_mol_K": 166, "ωB97M-V_Gibbs_energy_at_1_bar_kJ_per_mol": {"298 K": 33, "500 K": -2, "700 K": -37}, "D3(BJ)_dispersion's_part_of_PBE0's_value_kJ_per_mol": 10.7}, "barrier": {"path": "One step, in the reactant's spin, in which a hydrogen moves from the alkyl group's second carbon to the ligand's donor atom, whose bond to that group breaks. No other mechanism was searched, and one may be faster.", "search": "It's the lowest found in 24 tries with the learned potential OrbMol-v2, refined in PBE0-D3(BJ). Only the potential's own saddle, which lies close by, was followed downhill to both sides.", "check_against_measurements": "This kind of step is unchecked, as the check had no such case. A check on 9 measured activation energies (of β-hydride elimination from alkyls of B, Al and Ga, and of the decay of SiH4, Si2H6 and GeH4) missed its marks, as only 5 gave a saddle in PBE0. With ωB97M-V added for such saddles, 9 of the same cases give one, and ωB97M-V is off by a mean of 10 kJ/mol (6.3%), and most on Si2H6, whose saddle lies under its products. Its changes between like molecules are 83% off, and too few are clear for a verdict.", "from_the_separate_reactants_to_the_saddle_without_tunnelling": {"enthalpy_at_298_K_kJ_per_mol": {"ωB97M-V": 275.1, "PBE0-D3(BJ)": 260.2, "r²SCAN-D4": 252.2, "ωB97M(2)": 274.7, "CCSD(T)": 269.8}, "agreement": "The 5 values agree on its sign. They span 23 kJ/mol, or 8% of ωB97M-V's.", "its_parts_kJ_per_mol": {"ωB97M-V electronic energy": 290.6, "spin–orbit shift": 0.0, "PBE0-D3(BJ) zero-point energy": -14.3, "heating to 298 K": -1.2}, "PBE0-D3(BJ)_entropy_at_298_K_J_per_mol_K": -5, "ωB97M-V_Gibbs_energy_at_1_bar_kJ_per_mol": {"298 K": 277, "500 K": 277, "700 K": 277}, "D3(BJ)_dispersion's_part_of_PBE0's_value_kJ_per_mol": -0.8}, "saddle_in_PBE0-D3(BJ)": {"imaginary_wavenumber_cm⁻¹": 1153, "breaking": [{"bond": "C–H", "length_Å": 1.689, "order": 0.3}, {"bond": "N–C", "length_Å": 1.554, "order": 0.87}], "forming": [{"bond": "N–H", "length_Å": 1.154, "order": 0.56}], "moving_hydrogen's_intrinsic_charge_e": 0.27, "centre's_intrinsic_charge_e": 1.25, "atoms_Å": "Zn 0.000 0.000 0.000; Cl 2.062 -0.287 -0.045; C -3.575 -1.374 0.743; C -2.695 -1.025 -0.396; N -1.861 0.111 0.257; C -2.473 1.427 -0.020; H -2.393 -0.262 1.211; H -3.414 -2.355 1.181; H -4.629 -1.133 0.637; H -3.174 -0.616 -1.288; H -1.995 -1.807 -0.710; H -2.406 1.682 -1.077; H -3.526 1.369 0.271; H -1.990 2.207 0.568"}}, "rates": {"method": "Transition-state theory for this one path, with no tunnelling or recrossing. It's capped where the step or its reverse would outrun the collisions of hard spheres 5 Å across. It's the forward rate alone, in the high-pressure limit, so a small molecule at a reactor's pressure can be far slower, and a surface far faster. The rates aren't checked against measurements, and an error of 10 kJ/mol changes one 8-fold at 300 °C. The methods share their entropies, whose error can be tenfold too, and isn't in the spread.", "200 °C": {"log10_of_the_rate_per_s": {"ωB97M-V": -17.6, "PBE0-D3(BJ)": -15.9, "r²SCAN-D4": -15.1, "ωB97M(2)": -17.5, "CCSD(T)": -17.0}, "spread_across_methods_in_powers_of_ten": 2.5, "in_ωB97M-V": {"set_by": "the saddle", "ΔH_kJ_per_mol": 275, "log10_of_the_prefactor_of_exp(−ΔH/RT)_per_s": 12.8}}, "300 °C": {"log10_of_the_rate_per_s": {"ωB97M-V": -12.2, "PBE0-D3(BJ)": -10.8, "r²SCAN-D4": -10.1, "ωB97M(2)": -12.2, "CCSD(T)": -11.7}, "spread_across_methods_in_powers_of_ten": 2.1, "in_ωB97M-V": {"set_by": "the saddle", "ΔH_kJ_per_mol": 275, "log10_of_the_prefactor_of_exp(−ΔH/RT)_per_s": 12.9}}, "400 °C": {"log10_of_the_rate_per_s": {"ωB97M-V": -8.4, "PBE0-D3(BJ)": -7.2, "r²SCAN-D4": -6.6, "ωB97M(2)": -8.3, "CCSD(T)": -8.0}, "spread_across_methods_in_powers_of_ten": 1.8, "in_ωB97M-V": {"set_by": "the saddle", "ΔH_kJ_per_mol": 276, "log10_of_the_prefactor_of_exp(−ΔH/RT)_per_s": 13.0}}}, "species": [{"species": "ZnCl(NEtMe)", "name": "chloro(ethylmethylamido)zinc", "formula": "C3H8ClNZn", "spin": "singlet", "starts_relaxed": {"by the learned potential": 32, "by DFT, until clearly higher": 1}, "in_PBE0-D3(BJ)": {"bonds_to_the_centre": [{"ligand": "Cl", "count": 1, "distances_Å": {"Zn–Cl": 2.075}, "bond_order": 0.49, "relaxed_force_constant_N_per_m": 259, "ligand's_intrinsic_charge_e": -0.69}, {"ligand": "NEtMe", "count": 1, "distances_Å": {"Zn–N": 1.793}, "bond_order": 0.54, "relaxed_force_constant_N_per_m": 364, "ligand's_intrinsic_charge_e": -0.65}], "angles_degrees": {"Cl–Zn–N": [179]}, "centre's_charge_e": {"intrinsic": 1.33, "Bader": 1.08}, "dipole_moment_D": 2.41, "highest_filled_level_eV": -6.07, "orbital_gap_eV": 5.32, "zero_point_energy_kJ_per_mol": 290.8, "entropy_at_298_K_J_per_mol_K": 392, "strongest_harmonic_infrared_bands_[cm⁻¹,km/mol]": [[1222, 73], [1280, 60], [2950, 76], [2965, 220], [2999, 44]], "atoms_Å": "Zn 0.000 0.000 0.000; Cl 1.694 -0.388 1.135; C -2.205 -1.903 -0.506; C -2.493 -0.590 -1.200; N -1.448 0.375 -0.989; C -1.684 1.638 -1.635; H -2.113 -1.763 0.577; H -1.278 -2.349 -0.880; H -3.004 -2.625 -0.673; H -3.456 -0.193 -0.838; H -2.629 -0.773 -2.278; H -1.780 1.527 -2.725; H -2.608 2.114 -1.276; H -0.866 2.337 -1.451"}}, {"species": "ZnCl(NHMe)", "name": "chloro(methylamido)zinc", "formula": "CH4ClNZn", "spin": "singlet", "starts_relaxed": {"by the learned potential": 24, "by DFT, until clearly higher": 3}, "in_PBE0-D3(BJ)": {"bonds_to_the_centre": [{"ligand": "Cl", "count": 1, "distances_Å": {"Zn–Cl": 2.074}, "bond_order": 0.48, "relaxed_force_constant_N_per_m": 260, "ligand's_intrinsic_charge_e": -0.69}, {"ligand": "NHMe", "count": 1, "distances_Å": {"Zn–N": 1.794}, "bond_order": 0.57, "relaxed_force_constant_N_per_m": 313, "ligand's_intrinsic_charge_e": -0.64}], "angles_degrees": {"Cl–Zn–N": [176]}, "centre's_charge_e": {"intrinsic": 1.33, "Bader": 1.08}, "dipole_moment_D": 2.35, "highest_filled_level_eV": -6.6, "orbital_gap_eV": 5.64, "zero_point_energy_kJ_per_mol": 143.7, "entropy_at_298_K_J_per_mol_K": 339, "strongest_harmonic_infrared_bands_[cm⁻¹,km/mol]": [[441, 55], [654, 50], [1132, 95], [2994, 107], [3049, 36]], "atoms_Å": "Zn 0.000 0.000 0.000; Cl 1.305 0.903 1.335; C -1.065 -0.687 -2.582; N -1.059 -0.885 -1.145; H -0.053 -0.489 -2.942; H -1.698 0.143 -2.920; H -1.406 -1.593 -3.095; H -1.966 -1.156 -0.799"}}, {"species": "C2H4", "name": "ethylene", "formula": "C2H4", "smiles": "C=C", "spin": "singlet"}], "run_times": ["search over shapes, conformers and spins, with the learned potential OrbMol-v2, 3 runs (6 to 14 atoms): 14 to 45 s each on 4 vCPUs (AMD EPYC).", "PBE0-D3(BJ) relaxations and vibrations, in the DFT code (14 atoms): 59 s on 8 vCPUs (AMD EPYC).", "single points in four functionals, with PBE0's charges and bond orders, in the DFT code, 2 runs (14 atoms): 59 to 86 s each on 8 vCPUs (AMD EPYC).", "PBE0-D3(BJ) relaxations and vibrations, in the DFT code, 2 runs (6 to 8 atoms): 10 to 133 s each on 4 vCPUs (AMD EPYC).", "single points in four functionals, with PBE0's charges and bond orders, in the DFT code, 2 runs (6 to 8 atoms): 17 to 64 s each on 4 vCPUs (AMD EPYC).", "CCSD(T) in a triple-zeta basis, and MP2 in a quadruple-zeta one, in the DFT code, 2 runs (14 atoms): 134 to 158 s each on 16 vCPUs (AMD EPYC).", "CCSD(T) in a triple-zeta basis, and MP2 in a quadruple-zeta one, in the DFT code (8 atoms): 40 s on 8 vCPUs (AMD EPYC).", "CCSD(T) in a triple-zeta basis, and MP2 in a quadruple-zeta one, in the DFT code (6 atoms): 5 s on 4 vCPUs (AMD EPYC).", "search for the saddle point, with the learned potential OrbMol-v2 (14 atoms): 259 s on 4 vCPUs (AMD EPYC).", "PBE0-D3(BJ) saddle search and vibrations, in the DFT code (14 atoms): 97 s on 8 vCPUs (AMD EPYC)."]}